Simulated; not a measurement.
{"film": "amorphous In–Ga–Zn oxide (In:Ga:Zn = 10:1:1)", "defect": "one added Cl", "series": "Added Cl atoms in amorphous In–Ga–Zn oxide (In:Ga:Zn = 10:1:1), from site to site", "method": "Plane-wave PAW DFT in our DFT code, at the one k-point (¼, ¼, ¼) and at the film's own fixed lattice. r²SCAN found the structures, with the middle of a smooth cutoff at 330 eV in the searches and then at 540 eV. HSE06, DD-PBE0 and HISS are single points at those structures, at 510 eV. DD-PBE0 has 1/ε∞ = 0.25 of exact exchange, by the film's calculated ε∞, and HISS is a double range-separated hybrid. An even number of electrons was relaxed without spin, and then tested for a lower magnetic state in r²SCAN, but not in the hybrids. \"HSE06, relaxed\" is no single point, but has each structure converged again in HSE06. At each charge DFT relaxed starting structures about the site. Where a first round of those gave a form of the wanted sort, with an even number of electrons, a learned potential proposed more. The lowest form of that sort was taken, which needn't be the lowest in the cell. Where hops were searched, it then settled, step by step, into any lower minimum that it reaches with its charge kept, either over less than 0.2 eV or, if that minimum is no hop away, by a way no higher than its lowest hop. The film wasn't annealed about it. Only the ion Cl⁻ was searched, between the film's atoms or in the place of an O that it pushes out. The first starts lay within about 3.5 Å of the chosen O, and were followed wherever they relaxed to. A formation energy has the Fermi level at the same method's conduction edge, counts Cl from ½Cl₂ at rest, and has Kumagai and Oba's correction for a charge's images. The edges are from a 2×2×2 mesh through Γ. Electrons that spread over more than a quarter of the atoms are the band's, and give no value. Atoms' charges and spins, lengths and harmonic wavenumbers are r²SCAN's, the last with all but the defect's own atoms held. A free energy adds the ideal gases, those atoms' modes and an O₂'s spin states, less the chosen O's three modes for each O of the film that those atoms include or replace, and no other change in the film's vibrations or edges. To see whether the glass itself had relaxed, each of r²SCAN's forms was undone and relaxed, which can miss a gain. A form one hop away wasn't, and may include one. It's the end of a hop that was recorded, and others may end lower. In, Ga and Zn count as bonded to O, F or N within 2.65, 2.35 and 2.5 Å, and to Cl within 0.35 more. Two anions are bonded within 2.1 Å, or 2.3 with Cl. A metal's count of O leaves out an added O₂. Its bond to O is broken or made if it passes that length by 0.15 Å on both sides. Coordinates are in Å from the middle of the defect's anions, or from the O that has most of a lone hole, as are a form's distances to the chosen site and to other forms. The film's change leaves out any atom that is added or taken out, with its bonds.", "film's_making": "The film is modelled by 7 cubic, periodic and stoichiometric cells of 177 atoms, with no surface and no hydrogen of their own. A learned potential cooled each from a melt, at 30 K/ps from 1,900 to 700 K, at no pressure. Most compositions were cooled more slowly, but those like this one then tend to crystallise. 1 more of this film's cells was dropped for beginning to crystallise. r²SCAN relaxed the cells to zero pressure, though a cube keeps a shear stress of about 1 GPa, and aged them: it put a vacancy (neutral, and +2) or a proton at each O, or a hydride beside each metal atom, relaxed, undid that and relaxed again, and kept any form that was over 0.04 eV lower with no O–O or metal–metal bond. A wider search can still find lower ones. A sputtered or ALD film isn't made so, and its structure may differ.", "known_errors": "At 30 sites of ten such defects in three compositions, r²SCAN's search was repeated with up to twice the starts and other random shakes. Of their 55 forms, 51 kept their energy within 0.05 eV. The other four differed by 0.3 to 0.5 eV (20 to 35% of r²SCAN's mean gap), two each way, so a search can miss a lower form. In cells four times as large, relaxed again in r²SCAN at the lower cutoff and with no new search, 55 formation energies moved by 0.13 eV, and 39 levels by 0.12 (root mean squares; both about 9% of that gap). Those of charged added O, of two holes and of two trapped electrons moved by up to 0.5. At the same structures, 16 r²SCAN levels differed in VASP by 0.04 eV, and 47 formation energies by 0.08 (root mean squares; 3 and 6% of that gap).", "lab_check": "No energy or level of this defect in an amorphous film was compared with a measurement, so those and their trends with composition are unchecked. In crystals, the enthalpies of making ZnCl₂, GaCl₃ and InCl₃ from their metals' oxides and Cl₂, with O₂ given off, were compared with measured ones, at 298 K and with r²SCAN's harmonic modes. HSE06's were 0.06 eV off for each Cl (a root mean square; 25% of these small enthalpies), within our bar of 0.2 eV, r²SCAN's 28%, DD-PBE0's 24% and HISS's 9%. HSE06's changes between metals were off by 12% of the measured changes, within our bar of 50%. None has dispersion, which would lower these open crystals, so errors may cancel there. HSE06's gap of amorphous InGaZnO₄ is 21% under measured ones, and DD-PBE0's and HISS's are 8 to 9% over.", "cell": {"atoms": "In60 Ga6 Zn6 O105", "side_Å": 13.43, "film's_density_g/cm³": 6.57}, "site": "cell 7, site 116, an O that was chosen at random, apart from its cell's others, though its defect then led to a lower form of the cell", "cell's_gap_eV": {"r²SCAN": 1.24, "HSE06": 2.23, "DD-PBE0": 2.92, "HISS": 3.13, "HSE06, relaxed": 2.25}, "calculated_static_permittivity_in_the_correction": 14.6, "charges": [{"charge": "−1", "starting_structures": "45", "it_is": "a chloride ion", "its_anions": [{"atom": "Cl", "its_metals_(and_how_many_O_each_has)": "In at 2.49 Å (5 O), In at 2.54 Å (4 O)", "Bader_charge_e": -0.64}], "from_the_chosen_site_Å": 2.9, "film's_change": {"furthest_move": "O by 0.45 Å", "bonds_broken": "1 In–O"}, "atoms_within_3.5_Å_xyz": "Cl 0.00 0.00 0.00; In -1.95 -1.25 -0.93; In 1.03 1.87 -1.38; O 1.04 1.71 2.05; O 1.44 -1.26 2.19; O -0.54 2.89 -0.34; O 2.84 0.76 -0.71; O -1.03 -2.81 0.55; O -2.32 0.85 -1.79; O 2.41 -1.93 -0.45; Zn 1.05 -2.89 0.59; O -0.90 -1.38 -2.73; In 2.98 -0.39 1.09; O -3.04 -1.05 0.89; Ga -2.33 2.40 -0.78", "its_own_atoms'_wavenumbers_cm⁻¹": [288, 236, 131], "formation_energy_eV": {"r²SCAN": -0.84, "HSE06": -0.67, "DD-PBE0": -1.0, "HISS": -1.27, "HSE06, relaxed": -0.69}, "of_which_the_images'_correction_in_r²SCAN_eV": 0.09, "to_add_for_a_free_energy_eV": {"against": "1 bar of Cl₂", "100 °C": 0.35}}], "notes": ["Adding this defect and undoing it lowered the cell by 0.79 eV in r²SCAN, so the search began again from the lower cell, in which the chosen O may have moved, and all values are counted from that."], "note_on_the_runs": "A run of rough relaxations has up to four, with the time of all and the steps of the longest.", "run_times": ["rough r²SCAN relaxations of a search, in our DFT code, 56 runs (177 to 178 atoms): 83 to 1,627 s each on 4 vCPUs (AMD EPYC, Intel Xeon).", "relaxations with a learned potential, and not DFT, 4 runs (178 atoms): 6 to 7 s each on one shared H100.", "r²SCAN relaxation and single point, in our DFT code, 4 runs (177 to 178 atoms): 234 to 315 s each on 8 vCPUs (AMD EPYC).", "single points in HSE06, DD-PBE0, HISS, with the search for lower states, in our DFT code, 2 runs (177 to 178 atoms): 44 s each on one H100.", "HSE06 relaxation and single point, in our DFT code, 2 runs (177 to 178 atoms): 26 to 34 s each on one H100.", "r²SCAN force constants by finite differences, in our DFT code, 2 runs (177 to 178 atoms): 257 to 688 s each on 8 vCPUs (AMD EPYC, Intel Xeon).", "the molecule Cl₂ in each method, with its modes, in our DFT code (2 atoms): 186 s on 8 vCPUs (Intel Xeon).", "rough r²SCAN relaxations of a search, in our DFT code (177 atoms): 9 s on one H200.", "single points in r²SCAN, HSE06, DD-PBE0, HISS, with the search for lower states, in our DFT code (177 atoms): 140 s on one H100.", "single points in HSE06, with the search for lower states, in our DFT code (177 atoms): 43 s on one H100.", "r²SCAN relaxation and single point, in our DFT code (177 atoms): 16 s on one H200."]}